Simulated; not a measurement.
{"formula": "Zn2SnO4", "space_group": "P4_122", "property": "infrared spectrum", "method": {"name": "r²SCAN, from the harmonic vibrations at Γ and the Born charges", "program": "dft", "known_error": "In our tests of r²SCAN on 200 measured infrared and Raman lines of 41 crystals, half of the frequencies were within 1.6% and nine in ten within 7%, soft ones worst, but no intensity was compared with a measurement."}, "notes": ["By symmetry, the optical modes are 9A1 + 10B1 + 11B2, seen in Raman spectra alone; 11A2, seen in infrared spectra alone; and 20E, seen in both Raman and infrared spectra.", "The lines are at their harmonic, transverse frequencies. Stability away from Γ wasn't calculated. Only some are described one by one, mostly the strongest. Intensities are areas, averaged over directions and for a mole of the formula as it's written. A relative one has the largest as 100, and is null where symmetry forbids the line. Brackets give the direction of the field that is absorbed. Only the main shares of the kinetic energy are given. A line with no motion named may still stretch bonds.", "The values leave out spin–orbit coupling.", "The remaining notes are on the crystal's structure and ground state.", "The gap of an oxide of Zn, Cd, In or tetravalent Sn in r²SCAN is often half the real one."], "caution": "Some of these results are doubtful; see the notes after them.", "structure": {"cell": {"a": 6.133, "c": 8.616}, "sites": [["Zn", "4a", 0, 0.2248, 0], ["Zn", "4c", 0.2539, 0.2539, 0.375], ["Sn", "4b", 0.5, 0.2339, 0], ["O", "8d", 0.0103, 0.2553, 0.756], ["O", "8d", 0.2574, 0.4775, 0.9901]], "relaxed_in": "r²SCAN", "starting_structure": "a calculated one from the Alexandria database"}, "values": {"infrared_active_lines": 31, "strongest_line_cm-1": 389, "its_intensity_km_per_mol": 552, "total_intensity_km_per_mol": 4098, "highest_polar_longitudinal_frequency_cm-1": 657, "lines": [{"frequency_cm-1": 88, "symmetry": "B1", "relative_intensity": null, "raman_active": true, "kinetic_energy": "Sn 56%, Zn 36%"}, {"frequency_cm-1": 314, "symmetry": "E (⊥ c)", "relative_intensity": 82, "raman_active": true, "kinetic_energy": "O 86%", "motion": "stretches Zn–O"}, {"frequency_cm-1": 326, "symmetry": "A2 (∥ c)", "relative_intensity": 98, "raman_active": false, "kinetic_energy": "O 82%", "motion": "stretches Zn–O"}, {"frequency_cm-1": 346, "symmetry": "E (⊥ c)", "relative_intensity": 55, "raman_active": true, "kinetic_energy": "O 91%", "motion": "stretches Zn–O"}, {"frequency_cm-1": 389, "symmetry": "E (⊥ c)", "relative_intensity": 100, "raman_active": true, "kinetic_energy": "O 89%", "motion": "stretches Zn–O"}, {"frequency_cm-1": 397, "symmetry": "A2 (∥ c)", "relative_intensity": 45, "raman_active": false, "kinetic_energy": "O 85%", "motion": "stretches Zn–O"}, {"frequency_cm-1": 410, "symmetry": "E (⊥ c)", "relative_intensity": 59, "raman_active": true, "kinetic_energy": "O 93%", "motion": "stretches Zn–O"}, {"frequency_cm-1": 505, "symmetry": "A2 (∥ c)", "relative_intensity": 73, "raman_active": false, "kinetic_energy": "O 89%", "motion": "stretches Sn–O and Zn–O"}, {"frequency_cm-1": 543, "symmetry": "E (⊥ c)", "relative_intensity": 97, "raman_active": true, "kinetic_energy": "O 93%", "motion": "stretches Sn–O and Zn–O"}, {"frequency_cm-1": 658, "symmetry": "A1", "relative_intensity": null, "raman_active": true, "kinetic_energy": "O 99%", "motion": "stretches Zn–O and Sn–O"}], "all_absorbing_lines_cm-1": [90, 96, 133, 147, 149, 153, 157, 166, 182, 191, 233, 246, 275, 282, 284, 314, 326, 346, 389, 397, 410, 427, 456, 496, 505, 523, 543, 559, 571, 617, 639], "their_relative_intensities": [0, 0, 2, 0, 0, 6, 3, 1, 4, 0, 28, 1, 8, 15, 11, 82, 98, 55, 100, 45, 59, 5, 22, 4, 73, 10, 97, 3, 2, 1, 7]}, "ground_state": {"method": "r²SCAN", "program": "dft", "energy_above_hull_meV_per_atom": 8, "magnetic_order": "none"}, "notes_on_the_results": {"notes": ["The second strongest line, at 326 cm⁻¹, is 98% as strong as the strongest, so a small error could make them change places.", "The Born charges, as means over directions and each element's atoms, are 2.28 for Zn, 3.83 for Sn and −2.09 for O."]}, "run_times": {"this_property": ["r²SCAN DFPT Γ-point phonons, permittivity and Born charges with their ground state (28 atoms, 54 k-points, 96-point k-mesh for the field's response in a reduced basis): 28 min on 16 vCPUs (AMD EPYC)."]}}